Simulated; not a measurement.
{"formula": "LaHCl2", "space_group": "R3m", "property": "effective masses", "method": {"name": "r²SCAN+rVV10 without spin–orbit coupling or phonons, as the bare bands' conductivity masses, averaged over each edge's carriers at 300 K", "program": "The DFT code and BoltzTraP2 26.3.1"}, "notes": ["A carrier's mass is the harmonic mean over directions.", "The distance to the next band is the least at one k-point, among the states within 0.1 eV of the edge.", "Coordinates of k are in the reciprocal axes of the conventional cell.", "The remaining notes are on the crystal's structure and ground state.", "The gap of a halide in r²SCAN+rVV10 is typically 25 to 35% too narrow, by our tests."], "caution": "Some of these results are doubtful; see the notes after them.", "values": {"electron_mass_mₑ": 4.8, "electron_masses_by_direction_mₑ": {"in the ab plane": 3.3, "along c": 48}, "electron_density_of_states_mass_mₑ": 11, "effective_density_of_conduction_states_at_300_K_per_cm3": 9.2e+20, "conduction_bottom_at": "near k = (0.32, 0.36, 0.54)", "distance_to_the_next_conduction_band_eV": 0.1, "hole_mass_mₑ": 3.2, "hole_masses_by_direction_mₑ": {"in the ab plane": 2.7, "along c": 4.7}, "hole_density_of_states_mass_mₑ": 11, "effective_density_of_valence_states_at_300_K_per_cm3": 8.6e+20, "valence_top_at": "near k = (0, 0.21, 0.38)", "distance_to_the_next_valence_band_eV": 0.59}, "structure": {"cell": {"a": 4.036, "c": 19.238}, "sites": [["La", "3a", 0, 0, 0], ["H", "3a", 0, 0, 0.3334], ["Cl", "3a", 0, 0, 0.5745], ["Cl", "3a", 0, 0, 0.759]], "relaxed_in": "r²SCAN+rVV10", "starting_structure": "a calculated one from the Alexandria database"}, "ground_state": {"method": "r²SCAN+rVV10", "program": "dft", "energy_above_hull_meV_per_atom": 0, "magnetic_order": "none"}, "notes_on_the_results": {"notes": ["HSE06 puts the conduction bottom at zone-boundary point k = (0, 0, 1.5), so the electrons' masses may differ from these.", "HSE06 puts the valence top at zone-boundary point k = (0, 0, 1.5), so the holes' masses may differ from these."], "on_the_method": {"known_error": "We have no test on bands as narrow as its electrons' and holes', whose masses depend strongly on the functional, and whose real carriers often hop as small polarons."}}, "run_times": {"this_property": ["r²SCAN+rVV10 single point with band energies, 6 runs (4 atoms, 108 k-points): from 5 s (bands at 2 k-points) to 20 s (bands at 320 k-points) on 4 vCPUs (Intel Xeon), summing to 69 s.", "BoltzTraP2, band interpolation and Boltzmann transport (4 atoms, 7 bands, 370 irreducible k-points): 11 s on 4 vCPUs (AMD EPYC).", "Together these used 5.3 vCPU-minutes."]}}